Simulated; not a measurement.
{"formula": "MgZrCo2", "space_group": "P4/mmm", "property": "optical response and colour of a metal", "method": {"name": "r²SCAN", "program": "dft", "known_error": "In our tests on 21 metals, its reflectance near 633 nm missed the measured one by 4 percentage points in the median, but by 19 to 28 in copper, TiN and AuAl₂, and in an earlier test by 38 in VN."}, "notes": ["The spectrum is that of independent particles, without local fields or spin–orbit coupling. The free electrons' damping isn't calculated, but taken as 0.1 eV. The transitions between bands are smeared by 0.1 eV, and their lifetimes, which would smooth peaks and dips, are left out.", "A reflectance is a flat surface's at normal incidence, and the colour is that of its mirror reflection in daylight. They and ε are means over polarisations. The film is free-standing and has that mean ε, and the sunlight is AM1.5G. The sphere is far smaller than the wavelength, and a value for a range is a mean over photon energy. The dip is the lowest clear local minimum from 390 to 750 nm, and its place is only rough.", "These are the figures of the magnetic order that is given, and can change much with that order. The plasma energy and colour can be far off if the moments are false.", "The lowest plasmon is taken as the first energy at which ε₁ rises through zero with an ε₂ under 2, or under 5 if that zero is sharp. The strongest peak of energy loss can lie far higher. Over 8 eV ε₁ often grazes zero, so the plasmon can be many eV wide, and another zero could have counted. Its energy hasn't been tested against measurement.", "The remaining notes are on the crystal's structure and ground state.", "r²SCAN puts the magnetic metals Cr, Fe and Co too low in energy beside many of their compounds, so one that has been made can seem unstable, most of all where that element is among its competing phases.", "r²SCAN can give a metal moments that are too large, or that the real one lacks, and can choose the wrong order."], "values": {"unscreened_plasma_energy_of_free_electrons_eV": 3.69, "least_unscreened_plasma_energy_over_polarisations_eV": 2.69, "polarisation_of_plasmon_and_onset": "across c", "lowest_plasmon_eV": 13.91, "interband_onset_eV": null, "reflectance_percent": {"450 nm": 49, "550 nm": 54, "633 nm": 58, "650 nm": 58}, "permittivity_at_633_nm": {"ε1": 1.8, "ε2": 29}, "dip_in_reflectance": {"wavelength_nm": 420, "reflectance_percent": 46}, "interband_ε2": {"0.5 eV": 12, "0.75 eV": 13, "1 eV": 14, "1.25 eV": 20, "1.5 eV": 25, "2 eV": 27, "3 eV": 15, "5 eV": 10}, "colour_CIELAB": {"L*": 79, "a*": -2, "b*": 5, "C*": 5}, "sunlight_absorbed_by_an_opaque_piece_percent": 46, "daylight_through_a_10_nm_film_percent": 19, "width_of_hyperbolic_range_eV": 0.16, "absorption_of_a_small_sphere_in_water_um2_per_um3": {"400 to 700 nm": 13, "700 to 1350 nm": 3.5}, "mean_interband_ε2_from_800_to_2500_nm": 17}, "structure": {"cell": {"a": 3.179, "c": 6.132}, "sites": [["Mg", "1a", 0, 0, 0], ["Zr", "1b", 0, 0, 0.5], ["Co", "2h", 0.5, 0.5, 0.2591]], "relaxed_in": "r²SCAN", "starting_structure": "a guess, made by putting other elements into a known structure and scaling its cell"}, "ground_state": {"method": "r²SCAN", "program": "dft", "energy_above_hull_meV_per_atom": 74, "magnetic_order": "antiferromagnetic"}, "notes_on_the_results": {"notes": ["The free electrons' plasma energy is 3.69 eV (4.1 across c and 2.7 along c). The plasmon is given for light polarised across c, where the crystal conducts best. That polarisation's ε₁ first rises through zero at 0.83 eV, but with an ε₂ of 11 that is too damped to count as a plasmon. The lowest zero that is sharp, or has little loss, is the plasmon at 13.91 eV.", "Up to 8 eV, the mean ε₂ of the transitions between bands has a local peak of 33 at 1.8 eV. For light polarised across c, the ε₂ of the transitions between bands is already over 1 at 0.3 eV, the lowest energy that is looked at, so no onset is given. A clear window, in which it stays under 1 just above the plasmon, is looked for only where the plasmon lies under 5 eV.", "At 633 nm, by axis, ε is 6.7 + 25i across c and −7.9 + 37i along c. Depending on the polarisation, it reflects 54% across c and 67% along c, a contrast of 13 points.", "The absorption of a small sphere of it in water has no strong, clear peak between 0.5 and 5 eV, but rises to 52 μm² per μm³ by 5 eV. The sphere's plasmon needs ε₁ near −3.5 and a small ε₂.", "From 0.52 eV to 0.68 eV the crystal is hyperbolic: ε₁ is negative for one polarisation and positive for another, and in both larger in size than ε₂. The loss matters least at 0.60 eV, where ε is −25 + 18i across c and 23 + 20i along c. Its lower end is set by the positive ε₁, and just beyond it ε is 17 + 17i along c. Its upper end is set by the negative ε₁, and just beyond it ε is −13 + 14i across c.", "The remaining notes are on the crystal's structure and ground state.", "Another structure of this formula, one built by analogy with a form of ZrCo₂Zn, in space group Fm-3m, lies 17 meV per atom below the crystal."]}, "run_times": {"this_property": ["r²SCAN single point with independent-particle optics (4 atoms, 3,388 k-points, 847-point k-mesh for the optics, 64 bands, k·p interpolation between the k-points, spin-polarised): 1.8 min on 4 vCPUs (Intel Xeon)."]}}